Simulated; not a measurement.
{"formula": "K2GeVF6", "space_group": "P-1", "property": "refractive index and optical absorption", "method": {"name": "r²SCAN+U by independent particles, moved to HSE06's gap, without excitons, local fields, phonons or spin–orbit coupling", "program": "dft", "known_error": "We have no test on magnets, and in our tests on 54 other crystals with direct gaps over 1.2 eV, it missed the refractive index measured below the gap by 3% on average."}, "notes": ["In a magnet one shift for all transitions is crude, and those within an ion's own shell, which colour many such crystals, are missing.", "The onsets share the error of HSE06's gap. In our tests on 44 magnetic insulators of 3d metals, HSE06 missed the measured gap, mostly an edge of absorption, by 0.7 eV on average, and was usually too wide.", "Coordinates of k are in the reciprocal axes of the conventional cell.", "The remaining notes are on the crystal's structure and ground state.", "In our tests on five chlorides and bromides, the gap in r²SCAN with a U was up to 1.5 eV too narrow. We have tested no fluoride, whose gap may be several eV too narrow.", "r²SCAN+U can choose the wrong magnetic order, or give one to a crystal that really has none."], "caution": "The crystal's structure or ground state is in some doubt; see the notes after the results.", "values": {"refractive_index_at_long_wavelengths": 1.61, "electronic_permittivity": 2.58, "refractive_index_at_589_nm": 1.63, "birefringence_at_long_wavelengths": 0.005, "birefringence_at_589_nm": 0.005, "abbe_number": 30, "onset_of_direct_absorption_at_1_per_μm_eV": 3.65, "onset_above_band_gap_eV": 0.16, "onset_of_direct_absorption_at_10_per_μm_eV": 6.16, "direct_absorption_at_589_nm_per_μm": 0, "efficiency_of_an_ideal_solar_cell_0.5_μm_thick_by_direct_absorption_percent": 0.7}, "structure": {"cell": {"a": 5.948, "b": 5.997, "c": 6.025, "alpha": 59.36, "beta": 60.56, "gamma": 60.37}, "sites": [["K", "2i", 0.2483, 0.2472, 0.2531], ["Ge", "1a", 0, 0, 0], ["V", "1h", 0.5, 0.5, 0.5], ["F", "2i", 0.2095, 0.3061, 0.6926], ["F", "2i", 0.2473, 0.7537, 0.7307], ["F", "2i", 0.3155, 0.782, 0.2004]], "relaxed_in": "r²SCAN+U (U = 1 eV on V)", "starting_structure": "a calculated one from the Alexandria database"}, "ground_state": {"method": "r²SCAN+U", "program": "dft", "energy_above_hull_meV_per_atom": 187, "magnetic_order": "ferromagnetic", "kind_of_order_is_decided_in_this_method": false}, "notes_on_the_results": {"notes": ["Every transition is moved up by 0.96 eV, which makes the least direct gap 3.59 eV, as in HSE06. The band gap in HSE06 is 3.49 eV, and without phonons nothing is absorbed between the two.", "The transition across r²SCAN+U's least direct gap, at a point near k = (0.02, 0.26, 0.23), is weak: its Kane energy 2|p|²/m is 0.11 eV, as a mean over polarisations. That is summed over the 3 transitions within about 0.03 eV of the lowest. The first transition at that point whose mean Kane energy is 1 eV or more lies 2.73 eV higher.", "The polarisations' onsets lie close together: their spread, from where one reaches 1 per μm to where all do, is 0.05 eV.", "Up to 11 eV, the mean ε₂, smoothed by 0.1 eV, has 5 peaks, of which the lowest in energy and the most prominent are 0.40 at 4.1 eV, 4.7 at 6.7 eV, 2.2 at 9.7 eV and 2.8 at 10.8 eV.", "The remaining notes are on the crystal's structure and ground state.", "The magnetic order is undecided, since the lowest states are too close to rank with confidence.", "The gap depends on the order: in r²SCAN+U and on the same k-points, another state, with opposed spins and no net moment, has a gap that is 0.12 eV wider."]}, "run_times": {"this_property": ["HSE06 single point with band energies (10 atoms, 48 k-points, bands at 10 k-points, spin-polarised): 34 s on 16 vCPUs (Intel Xeon).", "r²SCAN+U single point with independent-particle optics (10 atoms, 252 k-points, 83 bands, k·p interpolation between the k-points, spin-polarised): 37 s on 16 vCPUs (Intel Xeon).", "r²SCAN+U single point with independent-particle optics (10 atoms, 252 k-points, 1 k-point for the optics, 22 empty bands, spin-polarised): 34 s on 16 vCPUs (Intel Xeon).", "Together these used 28 vCPU-minutes."]}}